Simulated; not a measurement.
{"formula": "(NO2)OsF6", "space_group": "Cmmm", "property": "band gap", "method": {"name": "HSE06, without phonons or spin–orbit coupling", "program": "dft", "known_error": "In our one test on a magnet of a 4d or 5d metal HSE06's gap was about 2 eV wider than the measured one, and in 44 magnetic insulators of 3d metals it missed by 0.7 eV on average."}, "notes": ["Whether the gap is direct is judged in the zone of the magnetic cell, which is twice as large as the crystal's primitive cell and folds its bands.", "Excitations within a partly filled d shell can absorb light far below this gap.", "Spin–orbit coupling, which is left out, may change this gap.", "The remaining notes are on the crystal's structure and ground state.", "The magnetic orders were compared without spin–orbit coupling, which is strong on Os, and can change which is lowest.", "r²SCAN+rVV10 can choose the wrong magnetic order, or give one to a crystal that really has none."], "values": {"band_gap_eV": 3.6, "gap_type": "indirect, but nearly direct", "least_direct_gap_eV": 3.61, "band_gap_with_spin_orbit_eV": null}, "structure": {"cell": {"a": 6.82, "b": 6.712, "c": 5.515}, "sites": [["Os", "2a", 0, 0, 0], ["N", "2c", 0.5, 0, 0.5], ["O", "4j", 0, 0.3339, 0.5], ["F", "4i", 0, 0.2803, 0], ["F", "8o", 0.192, 0, 0.247]], "relaxed_in": "r²SCAN+rVV10", "starting_structure": "a calculated one, made by putting other elements into a structure from the Materials Project or the Crystallography Open Database and relaxing it with the learned potential PET-OMat"}, "ground_state": {"method": "r²SCAN+rVV10", "program": "dft", "energy_above_hull_meV_per_atom": 0, "band_gap_eV": 1.79, "band_gap_with_spin_orbit_eV": 1.66, "magnetic_order": "antiferromagnetic"}, "notes_on_the_results": {"notes": ["HSE06 with spin–orbit coupling isn't set up here for magnets. The change that the coupling makes in r²SCAN+rVV10 would leave a gap of 3.46 eV, but what it does to this partly filled shell there needn't hold in HSE06."]}, "run_times": {"this_property": ["HSE06 single point with band energies (20 atoms, 3×3×3 k-mesh, bands at 8 k-points, spin-polarised): 43 s on 16 vCPUs (AMD EPYC)."]}}